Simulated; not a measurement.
{"formula": "WCo3Ni4", "space_group": "I4/mmm", "property": "magnetic ground state among collinear orders", "method": {"name": "r²SCAN", "program": "dft", "known_error": "On metals of V to Ni other than oxides and halides in our tests, it told rightly whether a magnet has a net moment or is an antiferromagnet in 82 of 96, made strong magnets' net moments 14% too large on average, and gave moments to 13 of 22 that have no magnetic order. Its competing phases and elements may have used any of our builds. Put on one zero, their energies agreed within 0.13 meV per atom in nine of ten, but about one magnetic run in fifty ended in another state."}, "notes": ["The moments are spins alone, and a site's is that within a sphere whose radius is about 0.4 of its atom's shortest bond.", "A label such as Co1 counts that element's sites, in the structure's order.", "The values with spin–orbit coupling rest on a further run, with no atom moved and the spins started along c. All the others leave it out.", "Moments that are too large can reverse the polarisation's sign, as they do in iron.", "r²SCAN puts the magnetic metals Cr, Fe and Co too low in energy beside many of their compounds, so one that has been made can seem unstable, most of all where that element is among its competing phases.", "In our tests r²SCAN made most magnetic metals' net moments too large, a few by over half. A weak moment can be several times too large, and even a large one may not be real."], "caution": "Some of these results are doubtful; see the notes after them.", "values": {"magnetic_order": "ferromagnetic", "kind_of_order_is_decided_in_this_method": true, "net_moment_μB_per_formula_unit": 6.55, "magnetisation_T": 0.85, "site_moments_μB": {"Co1": 0.83, "Co2": 2.09, "Ni": 0.51}, "spin_polarisation_at_fermi_level_percent": -48, "with_spin_orbit": {"sizes_of_spin_moments_μB": {"Co": {"from": 0.82, "to": 2.08}, "Ni": 0.5}, "net_spin_moment_μB_per_formula_unit": 6.51}, "without_it_on_the_same_k_points": {"sizes_of_spin_moments_μB": {"Co": {"from": 0.82, "to": 2.09}, "Ni": 0.51}, "net_spin_moment_μB_per_formula_unit": 6.52}, "list_of_orders": [{"order": "parallel spins", "energy_meV_per_magnetic_atom": 0}, {"order": "spins opposed in none of the Co2–Co2 pairs at 2.46 Å, none of the Co1–Co1 pairs at 3.48 Å and half of the Co1–Co2 pairs at 3.65 Å", "energy_meV_per_magnetic_atom": 13.0}, {"order": "spins opposed in 1/4 of the Co2–Co2 pairs at 2.46 Å, half of the Co1–Co1 pairs at 3.48 Å and half of the Co1–Co2 pairs at 3.65 Å", "energy_meV_per_magnetic_atom": 46}, {"order": "spins opposed in all of the Co2–Co2 pairs at 2.46 Å, none of the Co1–Co1 pairs at 3.48 Å and half of the Co1–Co2 pairs at 3.65 Å (0.5 to 1.8 μB on Co)", "energy_meV_per_magnetic_atom": 107}]}, "structure": {"cell": {"a": 3.484, "c": 14.738}, "sites": [["W", "2a", 0, 0, 0], ["Co", "2b", 0, 0, 0.5], ["Co", "4e", 0, 0, 0.2524], ["Ni", "8g", 0, 0.5, 0.1262]], "relaxed_in": "r²SCAN", "starting_structure": "a calculated one from the Alexandria database"}, "ground_state": {"method": "r²SCAN", "program": "dft", "energy_above_hull_meV_per_atom": 90}, "notes_on_the_results": {"notes": ["By their coarse meshes of k-points, the list's energies can be several meV off.", "The polarisation is averaged over about 0.1 eV, and is negative since it favours the minority spin.", "This is the lowest state found from 13 collinear starts. The list's distances and energies, per Co or Ni atom, are from rougher runs with fewer k-points, on the structure relaxed from parallel spins. With the two compared states relaxed and with the full k-points, the best other state lies 11.8 meV per Co or Ni atom higher. The list leaves out further states, from +65 up."]}}